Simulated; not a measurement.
{"formula": "K2Fe(PO4)2", "space_group": "P-3", "property": "Bader charges", "method": {"name": "r²SCAN+U (U = 2.5 eV on Fe), with Bader's analysis of the density", "program": "our DFT code", "known_error": "In our tests on over 100 crystals, our DFT code's and VASP's mean charges of an element differed by 0.01 e in the median, and by about 0.3 e at most, in perchlorates, where our DFT code's match a calculation with all the electrons."}, "notes": ["Sites are numbered by element in the order of the structure's list, and are given only where an element's atoms differ by 0.05 e or more.", "A range is over the atoms of one site, which the magnetic order or its distortion makes unlike.", "A Bader charge is not an oxidation state: in a salt it's usually smaller, and in an alloy it also counts how the atoms share the space.", "Our own script averages the atoms' charges, and gives any maximum of the density on a bond between two like atoms of a non-metal or metalloid to those atoms.", "The remaining notes are on the crystal's structure and ground state.", "In our tests on oxides, the gap in r²SCAN with a U missed measured ones by 0.5 eV on average, and was about as often too wide as too narrow.", "r²SCAN+U can choose the wrong magnetic order, or give one to a crystal that really has none."], "caution": "The crystal's structure or ground state is in some doubt; see the notes after the results.", "values": {"mean_charges_e": {"K": 0.88, "Fe": 2.1, "P": 3.87, "O": -1.45}, "charges_of_unlike_sites_e": {"O1": -1.47, "O2": {"from": -1.48, "to": -1.39}}, "mean_basin_volumes_Å3": {"K": 19.8, "Fe": 7.2, "P": 2.8, "O": 15.9}}, "structure": {"cell": {"a": 5.022, "c": 8.898}, "sites": [["K", "2d", "1/3", "2/3", 0.3467], ["Fe", "1a", 0, 0, 0], ["P", "2d", "1/3", "2/3", 0.8189], ["O", "2d", "1/3", "2/3", 0.6467], ["O", "6g", 0.0734, 0.3498, 0.8702]], "relaxed_in": "r²SCAN+U (U = 2.5 eV on Fe)", "starting_structure": "a calculated one, made by putting other elements into a structure from the Materials Project or the Crystallography Open Database and relaxing it with the learned potential PET-OMat"}, "ground_state": {"method": "r²SCAN+U", "program": "our DFT code", "energy_above_hull_meV_per_atom": 82, "magnetic_order": "antiferromagnetic", "kind_of_order_is_decided_in_this_method": false}, "notes_on_the_results": {"notes": ["The basins leave out 7% of the cell, where the density is under 0.001 electrons per bohr³.", "The remaining notes are on the crystal's structure and ground state.", "In its magnetic order, a distortion strains the crystal by up to 0.9% and shifts atoms by up to 0.07 Å, which is averaged out in the structure that is given."]}, "run_times": {"this_property": ["Our DFT code, r²SCAN+U single point with Bader charges (26 atoms, 288 k-points, spin-polarised): 2.6 min on 16 vCPUs (Intel Xeon)."]}}